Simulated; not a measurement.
{"formula": "HoPdGa", "space_group": "Pnma", "property": "surface energy and work function", "of": {"face": "(1 0 0)", "terminations": ["Ho, with Ho at 0.22 Å beneath it as cut", "Ga, with Pd at 0.26 Å beneath it as cut"]}, "method": {"name": "r²SCAN on a slab", "program": "our DFT code", "known_error": "In our r²SCAN tests, work functions were 0.2 eV too low on average and up to 0.7 (37 faces of 16 crystals), and five elements' mean surface energies within 21% of measurement; compounds' are untested."}, "notes": ["The surface stress is rough: in our test on one face of a metal, it went from 0.8 to 1.9 N/m with the mesh and the thickness.", "The cut breaks 17.9 Ho–Ga (3.06 to 3.19 Å), 17.9 Ho–Pd (2.89 to 3.38 Å), 6.0 Ho–Ho (3.52 Å) and 6.0 Pd–Ga (2.73 Å) bonds per nm², for the two new faces together.", "The slab's two sides differ, so its energy and stress are their means, and any pair of numbers is in the order of the terminations.", "The slab is bare and stoichiometric. A learned potential (PET-OMat) chose its cut and starting positions, from which r²SCAN relaxed it, with its middle held. A reconstruction may have been missed, and no other thickness was tried.", "The remaining notes are on the crystal's structure and ground state.", "Ho is calculated as trivalent, with its 4f electrons held in the core, so their moment and levels are left out. Its PAW file is pslibrary's, regenerated with an added f projector that was set by agreement with VASP."], "caution": "The crystal's structure or ground state is in some doubt; see the notes after the results.", "structure": {"cell": {"a": 6.884, "b": 4.431, "c": 7.552}, "sites": [["Ho", "4c", 0.0162, 0.25, 0.2004], ["Pd", "4c", 0.2829, 0.25, 0.9056], ["Ga", "4c", 0.179, 0.25, 0.5773]], "relaxed_in": "r²SCAN", "starting_structure": "a calculated one from the Materials Project", "slab": {"atoms": 24, "thickness_A": 13.8, "surface_cell": {"a": 4.43, "b": 7.55, "gamma": 90.0}}}, "values": {"mean_surface_energy_J_per_m2": 1.41, "work_function_eV": [3.05, 4.38], "mean_tensile_surface_stress_averaged_over_directions_N_per_m": 0.8, "outer_atoms_move_out_from_slab_middle_A": [{"Ho": -0.24}, {"Ga": -0.15}]}, "ground_state": {"method": "r²SCAN", "program": "our DFT code", "energy_above_hull_meV_per_atom": 0, "magnetic_order_without_4f_moments": "none"}, "notes_on_the_results": {"notes": ["Another cut of this face gives 1.43 J/m², as the mean of its two sides.", "Another cut of this face gives 1.43 J/m².", "The remaining notes are on the crystal's structure and ground state.", "Learned potentials relaxed some other structures of this formula and put them higher, and DFT didn't calculate them, so one may still be lower."]}, "run_times": {"this_property": ["The learned potential PET-OMat, first guess at the structure, which DFT may not use (12 atoms): 9 s on 4 vCPUs (AMD EPYC).", "The learned potential PET-OMat, screening and relaxations of candidate slabs, 3 runs (at most 112 atoms): from 59 s (1 face) to 5.8 min (13 faces) on 16 vCPUs (AMD EPYC), summing to 7.8 min.", "Our DFT code, r²SCAN relaxation in a fixed cell, 6 runs (cell with vacuum): from 46 s (24 atoms, 45 k-points, 5 steps) to 6.9 min (48 atoms, 27 k-points, 6 steps) on 16 vCPUs (Intel Xeon), summing to 13 min.", "Our DFT code, r²SCAN single point, 10 runs: from 22 s (12 atoms, 936 k-points) to 6.2 min (48 atoms, 52 k-points, cell with vacuum) on 16 vCPUs, summing to 15 min.", "Together these used 9.5 vCPU-hours.", "These runs were for 6 cuts of its faces together."]}}